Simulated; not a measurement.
{"formula": "YbNiIr", "space_group": "Imma", "property": "optical response and colour of a metal", "method": {"name": "r²SCAN", "program": "dft", "known_error": "In our tests on 21 metals, its reflectance near 633 nm missed the measured one by 4 percentage points in the median, but by 19 to 28 in copper, TiN and AuAl₂, and in an earlier test by 38 in VN."}, "notes": ["The spectrum is that of independent particles, without local fields or spin–orbit coupling. The free electrons' damping isn't calculated, but taken as 0.1 eV. The transitions between bands are smeared by 0.1 eV, and their lifetimes, which would smooth peaks and dips, are left out.", "A reflectance is a flat surface's at normal incidence, and the colour is that of its mirror reflection in daylight. They and ε are means over polarisations. The film is free-standing and has that mean ε, and the sunlight is AM1.5G. The sphere is far smaller than the wavelength, and a value for a range is a mean over photon energy.", "These are the figures of the magnetic order that is given, and can change much with that order. The plasma energy and colour can be far off if the moments are false. Correlation, which makes the electrons of a narrow f band heavier, is left out, so the real plasma energies are probably lower. r²SCAN misplaces the f levels of Yb, so the transitions from or to them are unreliable.", "The lowest plasmon is taken as the first energy at which ε₁ rises through zero with an ε₂ under 2, or under 5 if that zero is sharp. The strongest peak of energy loss can lie far higher. Over 8 eV ε₁ often grazes zero, so the plasmon can be many eV wide, and another zero could have counted. Its energy hasn't been tested against measurement.", "The remaining notes are on the crystal's structure and ground state.", "r²SCAN binds trivalent Yb too weakly, by about 0.6 eV for each Yb atom beyond its usual error, and divalent YbCl₂ by 0.4, in our tests against measurement. It also puts Yb's filled 4f levels too high, which narrows the gap of a compound of divalent Yb or closes it."], "caution": "The crystal's structure or ground state is in some doubt; see the notes after the results.", "values": {"unscreened_plasma_energy_of_free_electrons_eV": 3.2, "least_unscreened_plasma_energy_over_polarisations_eV": 2.84, "polarisation_of_plasmon_and_onset": "along b", "lowest_plasmon_eV": 14.92, "interband_onset_eV": null, "reflectance_percent": {"450 nm": 51, "550 nm": 59, "633 nm": 66, "650 nm": 67}, "permittivity_at_633_nm": {"ε1": -11, "ε2": 20}, "interband_ε2": {"0.5 eV": 105, "0.75 eV": 66, "1 eV": 52, "1.25 eV": 40, "1.5 eV": 35, "2 eV": 19, "3 eV": 13, "5 eV": 6.6}, "plasmonic_quality_−ε1/ε2_at_633_nm": 0.56, "colour_CIELAB": {"L*": 82, "a*": 3, "b*": 7, "C*": 8}, "sunlight_absorbed_by_an_opaque_piece_percent": 35, "daylight_through_a_10_nm_film_percent": 26, "width_of_hyperbolic_range_eV": 0.0, "absorption_of_a_small_sphere_in_water_um2_per_um3": {"400 to 700 nm": 17, "700 to 1350 nm": 3.7}, "mean_interband_ε2_from_800_to_2500_nm": 55}, "structure": {"cell": {"a": 5.025, "b": 5.286, "c": 7.254}, "sites": [["Yb", "4e", 0, 0.25, 0.6244], ["Ni", "4c", 0.25, 0.25, 0.25], ["Ir", "4a", 0, 0, 0]], "relaxed_in": "r²SCAN", "starting_structure": "a guess, made by putting other elements into another crystal's structure, and relaxing or resizing it with learned potentials"}, "ground_state": {"method": "r²SCAN", "program": "dft", "energy_above_hull_meV_per_atom": 0, "magnetic_order": "ferromagnetic", "kind_of_order_is_decided_in_this_method": false}, "notes_on_the_results": {"notes": ["The free electrons' plasma energy is 3.20 eV (3.0 along a, 3.7 along b and 2.8 along c). The plasmon is given for light polarised along b, where the crystal conducts best. That polarisation's ε₁ first rises through zero at 8.24 eV, but with an ε₂ of 2.8 that is too damped to count as a plasmon. With such a loss a zero counts only if its width is under a fifth of its energy, and this one's width is 6.91 eV. The lowest zero that is sharp, or has little loss, is the plasmon at 14.92 eV.", "For light polarised along b, the ε₂ of the transitions between bands is already over 1 at 0.3 eV, the lowest energy that is looked at, so no onset is given. A clear window, in which it stays under 1 just above the plasmon, is looked for only where the plasmon lies under 5 eV.", "At 633 nm, depending on the polarisation, it reflects 64% along a, 69% along b and 65% along c, a contrast of 5 points.", "The absorption of a small sphere of it in water has no strong, clear peak between 0.5 and 5 eV, but rises to 75 μm² per μm³ by 5 eV. The sphere's plasmon needs ε₁ near −3.5 and a small ε₂.", "From 3.14 eV to 3.40 eV, ε₁ is negative for one polarisation and positive for another, and that is the widest of several such stretches. But to count as hyperbolic it has to be larger in size than ε₂ in both, and no such range is 0.05 eV wide. Within that stretch it comes nearest at 3.24 eV, where ε is 0.51 + 12i along a, −4.7 + 11i along b and −1.9 + 11i along c.", "The remaining notes are on the crystal's structure and ground state.", "The magnetic order is undecided, since the lowest states are too close to rank with confidence. DFT often gives a metal weak moments that the real one lacks, so this one's may not be real.", "Spin–orbit coupling takes the ground state's density of states at the Fermi level from 1.81 to 2.83 per eV per atom. So large a change may come from a sharp peak, and is then unreliable.", "Spin–orbit coupling takes the ground state's largest spin moment from 0.34 to 0.19 μB."]}, "run_times": {"this_property": ["r²SCAN single point with independent-particle optics (6 atoms, 10×10×10 k-mesh, 60 empty bands, k·p interpolation between the k-points, spin-polarised): 11 min on 32 vCPUs (AMD EPYC)."]}}